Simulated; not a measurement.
{"formula": "RbSm2CuS4", "space_group": "Cmcm", "property": "lattice thermal conductivity", "of": {"temperature_K": 600}, "method": {"name": "the phonons' Boltzmann equation with three-phonon, four-phonon and isotope scattering, and wave-like tunnelling between branches, on forces from r²SCAN", "program": "Our DFT code, phono3py 4.13 and FourPhonon 1.3, with our own scripts for the force constants", "known_error": "In our test of r²SCAN near 300 K on 7 crystals with such strongly damped phonons, it was typically a factor of 1.4 from the measured value, and mostly too low."}, "notes": ["The conductivity is a mean over directions, for the perfect lattice as it is at 0 K, whether or not that survives to this temperature.", "The force constants were fitted to the forces in 86 randomly displaced supercells, with Born charges found by perturbation theory in our DFT code with r²SCAN.", "The strongest bonds set the cubic forces' share, which says little of a loosely held atom.", "The carriers' medians are weighted by the heat that each mode carries, and that of the free path needn't be the product of the other two. These medians follow whichever modes still carry the heat, so more scattering can raise them.", "Branches are counted from the lowest at each wavevector.", "The phonons' mesh has 650 wavevectors, and a listed mode's share of the heat is that of all its equivalent wavevectors together. The modes nearest Γ also stand for the longer waves that the mesh misses, so their shares, and those of the lowest frequencies, depend on the mesh. The four-phonon rates are sampled at random, so the lifetime and share of a mode that is scattered mostly that way can be far off.", "Tunnelling between branches is in the conductivity, and is left out of the shares of the heat and of the medians.", "The 4f levels of Sm, which scatter phonons and hold heat in a real crystal, are left out.", "An element's sites are numbered in the order in which the structure lists them.", "Wavevectors q are in the reciprocal axes of the conventional cell.", "Our tests of these vibrations against measurement had no crystal with a partly filled 4f shell in the core.", "The remaining notes are on the crystal's structure and ground state.", "Sm is calculated as trivalent, with its 4f electrons held in the core, so their moment and levels are left out. Its PAW file is pslibrary's, regenerated with an added f projector that was set by agreement with VASP.", "Sm's empty 4f level may really lie below the conduction band, and narrow the gap.", "r²SCAN puts Cu's and Ag's filled d levels too high, so such a compound's gap is typically 0.6 to 1.1 eV too narrow, and can close."], "caution": "Some of these results are doubtful; see the notes after them.", "values": {"conductivity_W_per_m_K": 1.3, "conductivity_by_axis_W_per_m_K": {"a": 1.8, "b": 1.0, "c": 1.1}, "isotopically_pure_conductivity_W_per_m_K": 1.3, "conductivity_in_100_nm_grains_W_per_m_K": 1.1, "conductivity_by_axis_within_one_100_nm_grain_W_per_m_K": {"a": 1.5, "b": 0.8, "c": 0.92}, "frequency_below_which_heat_is_carried_in_100_nm_grains_cm-1": {"50%": 49, "90%": 100}, "percent_of_heat_by_the_lowest_three_branches_in_100_nm_grains": 56, "lattice_thermal_diffusivity_mm2_per_s": 0.79, "isochoric_heat_capacity_MJ_per_m3_K": 1.66, "heat_carriers": {"median_free_path_nm": 17, "median_speed_km_per_s": 2.2, "median_lifetime_ps": 7.0, "percent_of_heat_capacity_that_carries_half_the_heat": 0.84}, "frequency_below_which_heat_is_carried_cm-1": {"50%": 41, "90%": 92}, "percent_of_heat_by_frequency_cm-1": {"0 to 20": 14, "20 to 40": 34, "40 to 60": 23, "60 to 80": 13, "80 to 100": 8, "100 to 120": 2, "120 to 140": 2, "over 140": 4}, "percent_of_heat_by_branch": {"1": 22, "2": 19, "3": 22, "4": 5, "5": 8, "6": 2, "7 to 48": 21}, "modes_that_carry_the_most_heat": [{"branch": 3, "at": "q = (0, 1/5, 0)", "equivalent_wavevectors": 2, "frequency_cm-1": 20, "speed_km_per_s": 4.1, "lifetime_ps": 47, "percent_of_heat": 3.6}, {"branch": 3, "at": "q = (0, 0, 1/5)", "equivalent_wavevectors": 2, "frequency_cm-1": 22, "speed_km_per_s": 4.4, "lifetime_ps": 29, "percent_of_heat": 2.7}, {"branch": 3, "at": "q = (0, 1/5, 1/5)", "equivalent_wavevectors": 4, "frequency_cm-1": 29, "speed_km_per_s": 4.0, "lifetime_ps": 19, "percent_of_heat": 2.6}, {"branch": 3, "at": "q = (1/13, 0, 0)", "equivalent_wavevectors": 2, "frequency_cm-1": 30, "speed_km_per_s": 4.6, "lifetime_ps": 17, "percent_of_heat": 2.4}, {"branch": 3, "at": "q = (1/13, 0, 1/5)", "equivalent_wavevectors": 4, "frequency_cm-1": 35, "speed_km_per_s": 4.3, "lifetime_ps": 12, "percent_of_heat": 2.3}, {"branch": 1, "at": "q = (0, 1/5, 1/5)", "equivalent_wavevectors": 4, "frequency_cm-1": 15, "speed_km_per_s": 2.2, "lifetime_ps": 44, "percent_of_heat": 1.9}, {"branch": 2, "at": "q = (1/13, 1/5, 1/5)", "equivalent_wavevectors": 8, "frequency_cm-1": 25, "speed_km_per_s": 2.6, "lifetime_ps": 14, "percent_of_heat": 1.6}, {"branch": 3, "at": "q = (1/13, 1/5, 0)", "equivalent_wavevectors": 4, "frequency_cm-1": 37, "speed_km_per_s": 4.5, "lifetime_ps": 7.1, "percent_of_heat": 1.5}], "heat_capacity_weighted_anharmonic_linewidth_percent_of_frequency": 5.2, "that_linewidth_without_four_phonon_scattering_percent": 3.4, "cubic_forces_at_classical_thermal_displacements_percent_of_harmonic": 29, "four_phonon_percent_of_heat_carrying_phonons_scattering": 20, "tunnelling_percent_of_conductivity": 16}, "structure": {"cell": {"a": 4.04, "b": 13.947, "c": 13.92}, "sites": [["Rb", "4c", 0, 0.1059, 0.25], ["Sm", "8f", 0, 0.3654, 0.0615], ["Cu", "4c", 0, 0.8346, 0.25], ["S", "4a", 0, 0, 0], ["S", "4c", 0, 0.4236, 0.25], ["S", "8f", 0, 0.2605, 0.6118]], "relaxed_in": "r²SCAN", "starting_structure": "a measured one from the Crystallography Open Database"}, "ground_state": {"method": "r²SCAN", "program": "our DFT code", "energy_above_hull_meV_per_atom": 0, "magnetic_order_without_4f_moments": "none"}, "notes_on_the_results": {"notes": ["The conductivity would be 30% higher without four-phonon scattering, and 1% lower in the relaxation-time approximation.", "Our own correction for the longest sound waves, which phono3py's mesh samples poorly, gives 10% of the conductivity.", "The grains' walls are taken to scatter every phonon. The conductivity in grains includes 0.21 W/(m K) of tunnelling, which was calculated again with the walls' scattering added to the modes' widths. The values by axis within one grain include tunnelling.", "Tunnelling isn't calculated again for the mean values without four-phonon scattering and with one isotope of each element, but is held at 0.21 W/(m K).", "By the fitted force constants, the lowest optical mode at Γ is 40 cm⁻¹, moving the atoms mostly along b, with 62% of its kinetic energy on Sm, 22% on S (11% on S1 and 10% on S3) and 13% on Rb; and the lowest mode of the waves that double the cell, at q = (0, 0, 1/2), is 26 cm⁻¹, moving the atoms mostly along b, with 56% of its kinetic energy on Sm, 22% on S (11% on S3) and 13% on Rb. Under 40 cm⁻¹ the fit can be off by tens of cm⁻¹, and can hide a weak instability. A mode can be low because its atoms are heavy, so these shares needn't show which atom is held most loosely.", "At 600 K its phonons are strongly damped. Heat then also shifts their frequencies, which is left out, and can change the value by a third or more.", "A separate calculation of its harmonic spectrum, by frozen waves, found no imaginary mode at its own wavevectors."]}, "run_times": {"this_property": ["Drawing of randomly displaced supercells: 2 s on 4 vCPUs (AMD EPYC).", "Our DFT code, r²SCAN single point, 88 runs: from 13 s (80 atoms, 2 k-points) to 84 s (80 atoms, 16 k-points) on 16 vCPUs, summing to 36 min.", "Our DFT code, r²SCAN single point, 2 runs (48 atoms, 4 k-points): 25 to 30 s each on 4 vCPUs (AMD EPYC).", "Our DFT code, r²SCAN DFPT permittivity and Born charges with their ground state (16 atoms, 80 k-points, 320-point k-mesh for the field's response in a reduced basis): 5.2 min on 16 vCPUs (AMD EPYC).", "phono3py and FourPhonon, phonon Boltzmann transport with three-phonon scattering and randomly sampled four-phonon processes, after a fit of force constants to given forces (16 atoms, 650 three-phonon q-points): 4.3 min on 16 vCPUs (Intel Xeon).", "Together these used 12 vCPU-hours."]}}